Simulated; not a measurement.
{"formula": "C8H14O4", "space_group": "P1", "property": "band gap", "method": {"name": "HSE06, without phonons or spin–orbit coupling, but for the values that name the coupling", "program": "dft", "known_error": "In our tests on crystals of molecules or rare-gas atoms, HSE06's gap was 2 to 4.6 eV narrower than our G₀W₀'s and 3.8 narrower than one measured band gap, though 0.3 above one edge of absorption."}, "notes": ["HSE06's band edges were sought on its k-mesh, at points where the ground state's bands lie at or near their edges, and where its own levels pointed to a narrower gap. So a place that symmetry doesn't fix is usually taken from those bands, and is only rough.", "Coordinates of k are in the reciprocal axes of the conventional cell."], "values": {"band_gap_eV": 6.88, "gap_type": "indirect", "valence_top_at": "near k = (0.3, −0.04, 0.39)", "conduction_bottom_at": "zone-boundary point k = (0, 0.5, −0.5)", "least_direct_gap_eV": 6.98, "least_direct_gap_at": "near k = (0.04, 0.51, −0.33)", "band_gap_with_spin_orbit_eV": 6.88}, "structure": {"cell": {"a": 5.622, "b": 6.106, "c": 6.42, "alpha": 93.11, "beta": 93.82, "gamma": 109.59}, "sites": [["C", "1a", 0, 0, 0], ["C", "1a", -0.0213, 0.8463, 0.1834], ["C", "1a", 0.1038, 0.2557, 0.0845], ["C", "1a", 0.2351, 0.899, 0.3076], ["C", "1a", 0.3637, 0.314, 0.2054], ["C", "1a", 0.3573, 0.1564, 0.3821], ["C", "1a", 0.6467, 0.7005, 0.7637], ["C", "1a", 0.7477, 0.9448, 0.8691], ["H", "1a", 0.1142, 0.3678, 0.9557], ["H", "1a", 0.1144, 0.8014, 0.8106], ["H", "1a", 0.2053, 0.1172, 0.6559], ["H", "1a", 0.2153, 0.7937, 0.4418], ["H", "1a", 0.3361, 0.4635, 0.6383], ["H", "1a", 0.3634, 0.8496, 0.2089], ["H", "1a", 0.4334, 0.4957, 0.2704], ["H", "1a", 0.5002, 0.2944, 0.0985], ["H", "1a", 0.5511, 0.1915, 0.4528], ["H", "1a", 0.6028, 0.9734, 0.9609], ["H", "1a", 0.7712, 0.0652, 0.7448], ["H", "1a", 0.8432, 0.8789, 0.2852], ["H", "1a", 0.9028, 0.6623, 0.1257], ["H", "1a", 0.9696, 0.2873, 0.1881], ["O", "1a", 0.1835, 0.9643, 0.867], ["O", "1a", 0.2123, 0.2177, 0.5383], ["O", "1a", 0.3999, 0.6288, 0.713], ["O", "1a", 0.7784, 0.5816, 0.7253]], "relaxed_in": "r²SCAN+rVV10", "starting_structure": "a measured one from the Crystallography Open Database"}, "ground_state": {"method": "r²SCAN+rVV10", "program": "dft", "energy_above_hull_meV_per_atom": 111, "band_gap_eV": 5.6, "magnetic_order": "none"}, "notes_on_the_results": {"notes": ["Spin–orbit coupling doesn't change the gap in r²SCAN on this structure, and so is taken not to change HSE06's.", "The remaining notes are on the crystal's structure and ground state.", "Its volume ends 7% smaller than in the measured structure from which it began. The calculation leaves out thermal and zero-point expansion."]}, "run_times": {"this_property": ["HSE06 single point with band energies (26 atoms, 36 k-points, bands at 8 k-points): 17 s on 16 vCPUs (AMD EPYC).", "r²SCAN single point (26 atoms, 48 k-points): 12 s on 4 vCPUs (AMD EPYC).", "r²SCAN single point (26 atoms, 210 k-points): 12 s on 16 vCPUs (AMD EPYC).", "r²SCAN single point with band energies, 3 runs (26 atoms, 48 k-points): from 8 s (bands at 15 k-points) to 11 s (bands at 190 k-points) on 16 vCPUs (AMD EPYC), summing to 28 s.", "r²SCAN+SOC single point with band energies (26 atoms, 48 k-points, with a search for the band edges over many further k-points): 34 s on 16 vCPUs (AMD EPYC).", "Together these used 25 vCPU-minutes.", "Of these, the runs added for a study of the band edges with spin–orbit coupling (methods run: r²SCAN, r²SCAN+SOC) used 21 vCPU-minutes.", "A calculation may also rest on runs that weren't added for it."]}}